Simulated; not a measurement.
{"formula": "Sc3GaTe6", "space_group": "Cmc2_1", "property": "point defect", "of": {"defect": "interstitial Sc"}, "method": {"name": "HSE06 supercell at one k-point, with the atoms held where r²SCAN+rVV10 left them after a search in PBEsol, and corrected for its size", "program": "VASP 6.6.1, with our DFT code for the band gap and the permittivities, and pydefect 0.10.1 for the correction", "known_error": "This sort of defect wasn't checked systematically, but donors' levels deeper than 0.1 eV were 0.3 eV from measured ones on average, and anion vacancies' 0.5 eV."}, "notes": ["Charges from +3 to +1 were calculated, in a supercell of 60 atoms whose images lie 11.5 Å apart. There, at one mean-value k-point, away from Γ, VASP relaxed seven defect structures with PBEsol, and then, with r²SCAN+rVV10, the best at each charge that the defect held. A relaxation stops, often at its first step in the second functional, once it is predicted to gain under 4 meV more in the first or 8 meV in the second, and that gain is counted. One that runs out of steps may have up to 50 meV left. The size correction (after Kumagai and Oba) uses a static permittivity of 18 to 20 by axis.", "Each charge's spin was chosen in PBEsol, at a k-point that splits degenerate levels, so a higher one may be the true one. Only its likeliest places were calculated, so a lower one may have been missed. Only the nearest neighbours are listed, so longer bonds may be left out.", "The remaining notes are on the crystal's structure and ground state.", "Without spin–orbit coupling, a narrow gap in r²SCAN+rVV10 of a compound of Sb, Te, Hg or Tl can be too wide as well as too narrow."], "caution": "Some of these results are doubtful; see the notes after them.", "structure": {"cell": {"a": 11.577, "b": 14.314, "c": 6.951}, "sites": [["Sc", "4a", 0, 0.0924, 0], ["Sc", "8b", 0.1815, 0.4036, 0.11], ["Ga", "4a", 0, 0.2938, 0.6392], ["Te", "4a", 0, 0.2793, 0.267], ["Te", "4a", 0, 0.462, 0.7975], ["Te", "8b", 0.1648, 0.039, 0.3017], ["Te", "8b", 0.1721, 0.225, 0.8374]], "relaxed_in": "r²SCAN+rVV10", "starting_structure": "a calculated one from the Alexandria database"}, "values": {"host_band_gap_eV": 1.05, "stable_charges": [3, 2, 1, 0], "further_charges_may_be_stable": true, "transition_levels": [{"charges": "+3/+2", "above_valence_band_eV": 0.18, "below_conduction_band_eV": 0.88}, {"charges": "+2/+1", "above_valence_band_eV": 0.75, "below_conduction_band_eV": 0.3}, {"charges": "+1/0", "above_valence_band_eV": null, "below_conduction_band_eV": null}]}, "ground_state": {"method": "r²SCAN+rVV10", "program": "our DFT code", "energy_above_hull_meV_per_atom": 108, "magnetic_order": "none"}, "notes_on_the_results": {"notes": ["VASP then ran HSE06 on three of the defect's structures and on the perfect cell, with the atoms held. Those are the states that were stable in r²SCAN or might become so, and the hybrid hasn't tested any other charge. The valence-band top is the perfect cell's highest level, moved by r²SCAN's step from its k-point to the true top, and the gap of 1.1 eV is HSE06's by our DFT code. These values leave out spin–orbit coupling, which narrows the ground state's gap by 0.07 eV.", "As the Fermi level rises through the gap, the defect's charge goes from +3 to +2, then +1, then 0. (+3/+2) lies 0.18 eV above the valence-band top and 0.88 eV below the conduction-band bottom. (+2/+1) lies 0.75 eV above the valence-band top and 0.30 eV below the conduction-band bottom. (+1/0) isn't settled: at a charge of 0, its electron might trap itself in so polar a crystal, and no distortion that would trap it was calculated. It isn't known whether the defect can turn negative.", "Counting from the valence-band top, the study from r²SCAN+rVV10's energies, in the same gap, has (+3/+2) at 0.11 eV; (+2/+1) at 0.66 eV; (+1/0) not settled.", "At a charge of +3, it has 7 Te at 2.91 to 3.34 Å, 1 Ga at 3.01 Å and 2 Sc at 3.18 to 3.28 Å. At a charge of +2, with one unpaired electron and 54% of the atoms' spin on one Sc, it has 1 Ga at 2.92 Å, 7 Te at 2.93 to 3.31 Å and 4 Sc at 3.15 to 3.78 Å. At a charge of +1, it has 1 Ga at 2.69 Å, 5 Te at 2.80 to 3.16 Å and 3 Sc at 3.38 to 3.73 Å.", "Where Sc has a partly filled d or f shell, its levels are less sure, since its structures and spins are r²SCAN's, and a hybrid too can misplace such a shell. That near the valence-band top, and at so high a charge, (+3/+2) may not lie in the gap at all, given the error of the correction for the cell's size."]}, "run_times": {"this_property": ["Our DFT code, r²SCAN single point, 2 runs (20 atoms): 39 s (16 k-points) and 1.7 min (64 k-points) on 4 vCPUs (Intel Xeon).", "Our DFT code, r²SCAN single point with band energies, 2 runs (20 atoms, 48 k-points): 62 s (bands at 20 k-points) and 2.0 min (bands at 67 k-points) on 16 vCPUs (AMD EPYC).", "Our DFT code, r²SCAN single point with band energies, 2 runs (20 atoms): 1.7 min (54 k-points, bands at 4 k-points) and 2.2 min (48 k-points, bands at 7 k-points) on 4 vCPUs (Intel Xeon).", "Our DFT code, HSE06 single point with band energies (20 atoms, 36 k-points, bands at 3 k-points): 5.1 min on 32 vCPUs (Intel Xeon).", "Our DFT code, r²SCAN DFPT Γ-point phonons, permittivity and Born charges with their ground state (20 atoms, 64 k-points, 240-point k-mesh for the field's response in a reduced basis): 1.9 h on 16 vCPUs (AMD EPYC).", "pydefect, finite-size charge corrections, 13 runs: 2 to 3 s each on 4 vCPUs (AMD EPYC), summing to 33 s.", "Its runs, timed or not, include those on the perfect crystal, and the semilocal search for the defect's structures."]}}